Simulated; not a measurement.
{"material": "Al2NiSc", "structure_type": "space group Cmcm", "space_group": "Cmcm (63)", "method": "Plane-wave PAW DFT, on a perfect, fully ordered crystal. r²SCAN, PBEsol and RPBE each relaxed it at 0 K within its space group, and searched its primitive cell for a lower electronic or magnetic state. Each keeps its own lattice. The main method is r²SCAN, whose lattice and moments any further method takes, with no such search. Spin–orbit coupling is left out unless it's named. Each film or square line is a flawless single crystal at 295 K, with the bulk's bands, and with walls that are assumed to scatter every electron diffusely. Grain boundaries, liners, surface states and confinement are left out, so the narrowest widths only show that model's limit. It's solved in the relaxation-time approximation, in which each state takes the transport time of the nearest patch of the Fermi surface in the bulk's full Boltzmann solution for scattering by phonons. A mean is over 192 evenly spread orientations, as for long grains in series.", "lab_check": "This model passed its lab check on elemental metals' films. With diffuse faces the main method differed from 16 measured rises in resistivity of thin single-crystal films, of 6 elemental metals and nearly all from one laboratory, by 39% on average (12 too low), where our limit for passing is 50%, and gave about half of the one magnet's. It differed from 12 less certain values by a factor of 1.5 on average. An earlier study of this model missed a stricter limit on more films. Lines are unchecked. No compound has a firm check.", "conventional_cell_by_method": {"r²SCAN": {"a_A": 3.9922, "b_A": 9.4967, "c_A": 6.6563}, "PBEsol": {"a_A": 3.9758, "b_A": 9.4406, "c_A": 6.6353}, "RPBE": {"a_A": 4.0472, "b_A": 9.6235, "c_A": 6.7565}}, "primitive_cell_in_r²SCAN": {"vectors_A": [[1.9961, -4.7483, 0.0], [1.9961, 4.7483, 0.0], [0.0, 0.0, 6.6563]], "fractional_sites": [["Sc", 0.5662, 0.4338, 0.25], ["Sc", 0.4338, 0.5662, 0.75], ["Al", 0.8519, 0.1481, 0.4487], ["Al", 0.1481, 0.8519, 0.5513], ["Al", 0.1481, 0.8519, 0.9487], ["Al", 0.8519, 0.1481, 0.0513], ["Ni", 0.2898, 0.7102, 0.25], ["Ni", 0.7102, 0.2898, 0.75]]}, "largest_difference_from_a_fuller_solution_on_the_Cartesian_axes_at_5_to_20_nm_percent": {"r²SCAN": 2.2, "PBEsol": 2.5, "RPBE": 2.4}, "widths_nm": [2, 3, 4, 5, 7, 10, 15, 20, 30, 50], "mean_resistivity_uohm_cm": {"r²SCAN": {"bulk": 19.0, "film": [61.4, 48.6, 41.7, 37.5, 32.4, 28.3, 25.1, 23.5, 21.9, 20.7], "line": [111.0, 81.1, 65.7, 56.3, 45.6, 37.4, 31.0, 27.8, 24.7, 22.3]}, "PBEsol": {"bulk": 20.6, "film": [62.5, 49.8, 43.0, 38.8, 33.7, 29.8, 26.6, 25.0, 23.4, 22.2], "line": [112.0, 81.7, 66.5, 57.3, 46.7, 38.6, 32.4, 29.2, 26.2, 23.8]}, "RPBE": {"bulk": 22.0, "film": [65.6, 52.3, 45.3, 40.9, 35.6, 31.5, 28.2, 26.5, 24.9, 23.7], "line": [116.0, 85.2, 69.5, 59.9, 48.9, 40.6, 34.1, 30.9, 27.7, 25.3]}}, "least_and_most_of_the_orientations_tried_in_r²SCAN_uohm_cm": {"film": {"5 nm": [15.9, 55.3], "10 nm": [13.7, 41.1], "20 nm": [12.4, 33.0]}, "line": {"5 nm": [26.7, 78.7], "10 nm": [18.9, 50.9], "20 nm": [14.9, 37.0]}}, "by_top_face_in_r²SCAN_uohm_cm": {"(001), with the current along [100]": {"film": {"5 nm": 20.8, "10 nm": 16.2, "20 nm": 13.6}, "line": {"5 nm": 26.7, "10 nm": 18.9, "20 nm": 14.9}}, "(001), with the current at right angles to [100]": {"film": {"5 nm": 29.1, "10 nm": 25.3, "20 nm": 23.1}, "line": {"5 nm": 39.2, "10 nm": 30.8, "20 nm": 26.1}}, "(100), with the current along [001]": {"film": {"5 nm": 55.3, "10 nm": 41.1, "20 nm": 33.0}, "line": {"5 nm": 69.1, "10 nm": 47.6, "20 nm": 36.1}}, "(100), with the current at right angles to [001]": {"film": {"5 nm": 33.1, "10 nm": 27.4, "20 nm": 24.2}, "line": {"5 nm": 39.2, "10 nm": 30.8, "20 nm": 26.1}}, "(010), with the current along [100]": {"film": {"5 nm": 15.9, "10 nm": 13.7, "20 nm": 12.4}, "line": {"5 nm": 26.7, "10 nm": 18.9, "20 nm": 14.9}}, "(010), with the current at right angles to [100]": {"film": {"5 nm": 35.8, "10 nm": 30.7, "20 nm": 27.8}, "line": {"5 nm": 69.1, "10 nm": 47.6, "20 nm": 36.1}}, "(110), with the current along [1-10]": {"film": {"5 nm": 37.7, "10 nm": 28.7, "20 nm": 24.0}, "line": {"5 nm": 46.3, "10 nm": 32.9, "20 nm": 26.0}}, "(110), with the current at right angles to [1-10]": {"film": {"5 nm": 53.2, "10 nm": 40.0, "20 nm": 32.5}, "line": {"5 nm": 69.7, "10 nm": 48.1, "20 nm": 36.5}}, "(101), with the current along [10-1]": {"film": {"5 nm": 46.8, "10 nm": 34.6, "20 nm": 27.8}, "line": {"5 nm": 60.3, "10 nm": 40.6, "20 nm": 30.5}}, "(101), with the current at right angles to [10-1]": {"film": {"5 nm": 31.7, "10 nm": 26.7, "20 nm": 23.9}, "line": {"5 nm": 39.3, "10 nm": 30.8, "20 nm": 26.1}}, "(011), with the current along [100]": {"film": {"5 nm": 20.1, "10 nm": 15.7, "20 nm": 13.4}, "line": {"5 nm": 26.9, "10 nm": 19.1, "20 nm": 15.1}}, "(011), with the current at right angles to [100]": {"film": {"5 nm": 45.5, "10 nm": 34.0, "20 nm": 27.9}, "line": {"5 nm": 68.2, "10 nm": 44.5, "20 nm": 32.8}}, "(111), with the current along [1-10]": {"film": {"5 nm": 36.3, "10 nm": 27.9, "20 nm": 23.6}, "line": {"5 nm": 46.7, "10 nm": 33.2, "20 nm": 26.2}}, "(111), with the current at right angles to [1-10]": {"film": {"5 nm": 48.4, "10 nm": 35.5, "20 nm": 28.5}, "line": {"5 nm": 66.3, "10 nm": 43.9, "20 nm": 32.5}}}, "mean_resistivity_of_a_10_nm_line": {"range_across_methods_as_percent_of_their_mean": 8.3, "over_copper's_in_the_same_functional": {"r²SCAN": 4.6, "PBEsol": 4.81, "RPBE": 4.68}}, "mean_resistivity_of_a_5_nm_line": {"range_across_methods_as_percent_of_their_mean": 6.2, "over_copper's_in_the_same_functional": {"r²SCAN": 3.88, "PBEsol": 3.99, "RPBE": 3.88}}, "run_times": ["r²SCAN relaxation of the crystal, with a search for lower electronic states, in the DFT code (8 atoms): 267 s on 32 vCPUs (Intel Xeon).", "PBEsol relaxation of the crystal, with a search for lower electronic states, in the DFT code (8 atoms): 88 s on 32 vCPUs (AMD EPYC).", "RPBE relaxation of the crystal, with a search for lower electronic states, in the DFT code (8 atoms): 85 s on 32 vCPUs (AMD EPYC).", "r²SCAN phonons and phonon-limited resistivity, in the DFT code (8 atoms): 1,353 s on 32 vCPUs (AMD EPYC).", "PBEsol phonons and phonon-limited resistivity, in the DFT code (8 atoms): 1,065 s on 32 vCPUs (AMD EPYC).", "RPBE phonons and phonon-limited resistivity, in the DFT code (8 atoms): 840 s on 32 vCPUs (AMD EPYC)."]}